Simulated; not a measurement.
{"formula": "ZnScAlS4", "space_group": "Imma", "property": "effective masses", "method": {"name": "r²SCAN without spin–orbit coupling or phonons, as the bare bands' conductivity masses, averaged over each edge's carriers at 300 K", "program": "The DFT code and BoltzTraP2 26.3.1", "known_error": "In our tests against HSE06 with spin–orbit coupling, r²SCAN's mean masses were 8% off for the electrons of 12 semiconductors and 13% off for the holes of nine, which were mostly too light."}, "notes": ["A carrier's mass is the harmonic mean over directions.", "The distance to the next band is the least at one k-point, among the states within 0.1 eV of the edge.", "The remaining notes are on the crystal's structure and ground state.", "The gap in r²SCAN is typically 20 to 30% too narrow, by our tests."], "values": {"electron_mass_mₑ": 0.41, "electron_masses_by_direction_mₑ": {"along b": 0.29, "along c": 0.47, "along a": 0.55}, "electron_density_of_states_mass_mₑ": 0.4, "effective_density_of_conduction_states_at_300_K_per_cm3": 6.4e+18, "conduction_bottom_at": "Γ", "distance_to_the_next_conduction_band_eV": 0.71, "hole_mass_mₑ": 0.63, "hole_masses_by_direction_mₑ": {"along a": 0.3, "along c": 0.96, "along b": 2.7}, "hole_density_of_states_mass_mₑ": 0.89, "effective_density_of_valence_states_at_300_K_per_cm3": 2.1e+19, "valence_top_at": "Γ", "distance_to_the_next_valence_band_eV": 0.07}, "structure": {"cell": {"a": 7.251, "b": 7.246, "c": 10.311}, "sites": [["Zn", "4e", 0, 0.25, 0.6263], ["Sc", "4c", 0.25, 0.25, 0.25], ["Al", "4a", 0, 0, 0], ["S", "8h", 0, 0.0051, 0.2365], ["S", "8i", 0.2276, 0.25, 0.0012]], "relaxed_in": "r²SCAN", "starting_structure": "a calculated one from the Alexandria database"}, "ground_state": {"method": "r²SCAN", "program": "dft", "energy_above_hull_meV_per_atom": 38, "magnetic_order": "none"}, "run_times": {"this_property": ["r²SCAN single point with band energies (14 atoms, 48 k-points, bands at 40 k-points): 19 s on 4 vCPUs (AMD EPYC).", "r²SCAN single point with band energies, 5 runs (14 atoms, 48 k-points): from 9 s (bands at 142 k-points) to 28 s (bands at 320 k-points) on 16 vCPUs (AMD EPYC), summing to 86 s.", "BoltzTraP2, band interpolation and Boltzmann transport (14 atoms, 4 bands, 597 irreducible k-points): 18 s on 4 vCPUs (AMD EPYC).", "Together these used 25 vCPU-minutes."]}}